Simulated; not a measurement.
{"formula": "ThVB4", "space_group": "Cmmm", "property": "altermagnetism and spin splitting", "method": {"name": "r²SCAN", "program": "dft", "known_error": "Its classing of a given order agreed with a second analysis for all 137 antiferromagnets in our tests, so it is as sure as the calculated order and structure."}, "notes": ["The values leave out spin–orbit coupling.", "The remaining notes are on the crystal's structure and ground state.", "r²SCAN can give a metal moments that are too large, or that the real one lacks, and can choose the wrong order."], "structure": {"cell": {"a": 7.465, "b": 9.601, "c": 3.693}, "sites": [["Th", "4i", 0, 0.1976, 0], ["V", "4g", 0.3363, 0, 0], ["B", "4h", 0.1331, 0, 0.5], ["B", "4j", 0, 0.411, 0.5], ["B", "8q", 0.2208, 0.3458, 0.5]], "relaxed_in": "r²SCAN", "starting_structure": "a calculated one from the Materials Project"}, "values": {"is_altermagnet": false, "largest_spin_moment_within_a_sphere_μB": 0.99}, "ground_state": {"method": "r²SCAN", "program": "dft", "energy_above_hull_meV_per_atom": 0, "magnetic_order": "antiferromagnetic"}, "notes_on_the_results": {"notes": ["In the calculated order, spins are opposed in all of the V–V pairs at 2.44 Å. The real crystal's pattern can be another.", "It isn't an altermagnet, since an inversion takes one spin's atoms to the other's, which makes the two spins' bands the same at every k-point. None of the orders that were searched is one."]}}